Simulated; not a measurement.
{"formula": "La6AuIn5", "space_group": "Immm", "property": "orbital make-up of the electronic states", "method": {"name": "r²SCAN, with Löwdin's projections of the states", "program": "our DFT code", "known_error": "In our tests on 61 crystals, our DFT code and VASP agreed within 0.05 eV on a centre and 1 point on a share nine times in ten, but another choice of orbitals often changes a share by 10 to 60% of itself, and typically moves a centre by 0.1 eV, or by 0.3 for an early metal's d and 0.7 for a metal's p."}, "notes": ["Our DFT code projects the states on free atoms' orbitals, made orthogonal by Löwdin's method, and our own script averages over energy, so counts and shares are approximate.", "A shell's centre is the mean energy of the middle 80% of its filled states, over all its element's atoms, and its marks are the means around their 10% and 90% points. Its count includes its share of the bonds, so a formally empty shell has one too.", "Energies are from the Fermi level, and states are counted down to −12 eV, or −17 for La 5d, In 5s and In 5p. A shell may have gaps between its marks, so its centre is a mean and needn't be a level. Weight in a distant band can pull a mark far out, and the centre too.", "Densities of states are of both spins, and are converged to about 5%, except beside narrow peaks and in dips. Those at the Fermi level are averaged over about 0.1 eV, so beside a steep edge they take in its tail.", "The rest of the states lies in shells that aren't named, such as most elements' outer s, or in no orbital, as between the atoms. Most metals' empty p shells aren't projected on, so their neighbours' counts and shares take in part of that weight.", "The d shell of La is wide enough to take in part of the neighbours' states, so its weight in the filled states and at the Fermi level can be too high.", "The f shell of La is empty in the free atom, so its count is mixed in from other states, and its weight in the filled states and at the Fermi level depends much on the projection.", "These states are calculated without spin–orbit coupling, which would split Au 5d and In 5p."], "caution": "The crystal's structure or ground state is in some doubt; see the notes after the results.", "structure": {"cell": {"a": 5.507, "b": 8.008, "c": 16.561}, "sites": [["La", "4g", 0, 0.2374, 0], ["La", "8l", 0, 0.2571, 0.339], ["Au", "2b", 0, 0.5, 0.5], ["In", "2c", 0.5, 0.5, 0], ["In", "4i", 0, 0, 0.1743], ["In", "4j", 0.5, 0, 0.3345]], "relaxed_in": "r²SCAN", "starting_structure": "a calculated one from the Alexandria database"}, "values": {"filled_shells": {"La 5d": {"electrons_per_atom": 2.1, "centre_eV": -1.85, "lower_mark_eV": -5.2, "upper_mark_eV": -0.2}, "La 4f": {"electrons_per_atom": 0.1, "centre_eV": -1.15, "lower_mark_eV": -4.1, "upper_mark_eV": -0.2}, "Au 5d": {"electrons_per_atom": 9.6, "centre_eV": -4.52, "lower_mark_eV": -4.7, "upper_mark_eV": -4.2}, "In 5s": {"electrons_per_atom": 1.2, "centre_eV": -5.35, "lower_mark_eV": -6.3, "upper_mark_eV": -3.4}, "In 5p": {"electrons_per_atom": 2.0, "centre_eV": -1.44, "lower_mark_eV": -3.7, "upper_mark_eV": -0.4}}, "states_at_the_fermi_level_per_eV_per_atom": 0.82, "mean_states_per_eV_per_atom_in_ranges_from_the_fermi_level": {"−1.5 to 0 eV": 0.76, "−0.3 to 0 eV": 0.89, "0 to 0.3 eV": 0.67, "0 to 1.5 eV": 1.28}, "shares_at_the_fermi_level_percent": {"La 5d": 67, "In 5p": 19, "La 4f": 5, "Au 5d": 2, "In 5s": 2, "the rest": 5}, "states_at_the_fermi_level_per_eV_per_atom_of_its_element": {"La 5d": 1.11, "La 4f": 0.082, "Au 5d": 0.19, "In 5s": 0.036, "In 5p": 0.38}}, "ground_state": {"method": "r²SCAN", "program": "our DFT code", "energy_above_hull_meV_per_atom": 52, "magnetic_order": "ferromagnetic", "kind_of_order_is_decided_in_this_method": false}, "notes_on_the_results": {"notes": ["Within 1.5 eV of the Fermi level the density of states, per eV and atom and averaged over about 0.1 eV, is highest (2.18) at the upper end of that range. Within 1.5 eV of the Fermi level it is lowest (0.60) at +0.25 eV.", "The remaining notes are on the crystal's structure and ground state.", "The magnetic order is undecided, since the lowest states are too close to rank with confidence. DFT often gives a metal weak moments that the real one lacks, so this one's may not be real."]}, "run_times": {"this_property": ["Our DFT code, r²SCAN single point with density of states, 2 runs (12 atoms, 13×13×13 k-mesh for the density of states, spin-polarised): 4.2 min (7×7×7 k-mesh) and 6.0 min (10×10×10 k-mesh) on 16 vCPUs (AMD EPYC)."]}}